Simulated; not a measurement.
{"fragment": "O2", "formula": "O2", "covered_by": "acac*, 5 in the cell, or 3.1 a nm²", "abbreviations": {"acac": "acetylacetonate, C5H7O2"}, "face": "Ir(111)", "about": "Part of a network of reactions for the thermal atomic layer deposition of Ir on itself. The slab was cut from the crystal at rev-vdW-DF2's lattice (a = 3.859 Å), and is 11.1 Å thick, with its lowest 67% of atoms held. In rev-vdW-DF2's tests of this slab with Cl, CO and an adatom, a finer k-mesh than the energies' moved an energy of adsorption by up to 0.02 eV (1.0%), a wider cell (where the site was the same) by 0.05 eV (2.3%), and more held layers by 0.06 eV (2.9%), where the percentages are of those energies' mean size.", "method": "Plane-wave PAW DFT in our DFT code. rev-vdW-DF2 made the structures and vibrations, from starts that learned potentials proposed, and r²SCAN+rVV10, optB88-vdW and RPBE are single points on those structures. optB88-vdW is close kin to rev-vdW-DF2, so their agreement shows little. RPBE has no dispersion, so it binds large fragments too weakly, to the slab and to each other. A star marks what is adsorbed. Energies are electronic, with no zero-point energy unless they say so. PET-MAD ran with D3 dispersion. The slab is Ir150, with its lowest 100 atoms held, in a cell of 1.61 nm² by 30 Å, with a dipole correction. Its k-mesh is 2×2 shifted for structures and 3×3 shifted for energies, which are extrapolated from a Gaussian smearing of 0.2 eV. Each energy had a search for lower electronic states. rev-vdW-DF2's also tested for a magnet, and the other methods have spin only where it found one. In a bond or a structure the slab's atoms are marked (s) and the layer's (l), and z is from the slab's highest atom under the layer alone. Atoms count as bonded within 1.22 times the sum of their covalent radii plus 0.1 Å, and hollows of different stacking aren't told apart. Wavenumbers are with the slab held still, so by the reduced mass the stretch of a bond to one of its atoms is too low, by up to about half where that atom is much the lighter. The layer is held still too, so the stretch of a heavy atom's bond to one of its light atoms can be several times too low. The layer's copies are spectators, and whatever the equation names is added to them. Every structure has that same count, which stay whole on the slab but are arranged anew, and its energy is taken against the layer alone, as its own search arranged it, which needn't be the lowest way. What is added can squeeze the spectators into the rest of a small cell, which can cost more than on a wide face at this coverage. Only a metal atom that is added, bare or in a complex, may bond to spectators, and not if one of its ligands is their like. Any other bond to one counts as another species, and so as another step. Whether such a layer would form, or last at a process's temperature, isn't tested here.", "the_layer_alone_in_rev-vdW-DF2": {"copies_by_their_bonds": {"C to 1 Ir; O to 1 Ir (×2)": 3, "C to 1 Ir (×2); O to 1 Ir (×2)": 2}}, "known_errors": ["Against 9 binding energies of H, O and small molecules on Ru, Rh and Ir, derived from measurements, the mean absolute error was 0.33 eV (29% of the mean size) in rev-vdW-DF2, 0.49 (43%) in r²SCAN+rVV10, 0.33 (29%) in optB88-vdW and 0.29 (25%) in RPBE. In rev-vdW-DF2, all of them were too strong. RPBE's error is mostly that of NH₃ and two alkanes, which it binds too weakly or not at all. In rev-vdW-DF2, 7 differences between them of over 0.2 eV (0.61 on average) were 25% off, and 100% had the right sign. So rev-vdW-DF2 missed our pass mark (0.2 eV and 25%, with differences under 50% off and 85% right in sign). Trends between faces are barely tested. No measured case had a halogen, a precursor or a large ligand, or was on Mo or a compound.", "That check is of clean faces. Among spectators only two values were checked, water's binding among O on Ru and CO's barrier to burning among O on Rh (with 0.44 of a layer, against the measured 0.5), and the mean absolute error was 0.18 eV (20% of the mean size) in rev-vdW-DF2, 0.33 (37%) in r²SCAN+rVV10, 0.18 (21%) in optB88-vdW and 0.27 (30%) in RPBE. These are too few for a pass.", "A lower arrangement may exist. A fragment that is no step's reactant has seldom had such a start.", "Of 161 random states and tops on covered faces, a search twice as long from another seed found one lower by over 0.1 eV for 29 (18%), by 1.12 eV at most, and only a higher one for 25. It found one for 1 of the 2 that had none.", "In 14 random cases with no spin in the narrower cells, VASP's r²SCAN+rVV10 gave the saddles' heights over their two ends within 0.008 eV of this program's on average (1.0% of their mean size), and 0.04 eV at worst."], "search": "The learned potential PET-MAD relaxed 56 starts, and then 32 changes to the lowest. The starts brought the free molecule down onto the layer or into a hole in it, or took its poses from the clean face, so a lower form may lie behind a barrier. Some were set aside, as it bonded to a spectator (12 starts); a spectator broke up (2 starts). Another learned potential relaxed the lowest again. DFT relaxed 6 of the proposed structures.", "reaction": "O2(g) → O2*", "its_energy_eV": {"covered": {"rev-vdW-DF2": -1.47, "r²SCAN+rVV10": -1.47, "optB88-vdW": -1.49, "RPBE": -0.3, "range": "1.19 eV, 101% of their mean size (0.02 eV without RPBE)", "signs": "agree"}, "clean": {"rev-vdW-DF2": -1.59, "r²SCAN+rVV10": -1.55, "optB88-vdW": -1.61, "RPBE": -0.87}}, "rise_from_the_clean_face_eV": {"rev-vdW-DF2": 0.12, "r²SCAN+rVV10": 0.08, "optB88-vdW": 0.12, "RPBE": 0.57, "range": "0.49 eV, 220% of their mean size (0.04 eV without RPBE)", "signs": "agree"}, "in_rev-vdW-DF2": {"bonded": "O to 1 Ir (×2)", "bonded_on_the_clean_face": "O to 1 Ir (×2)", "bonds_to_the_slab_Å": {"O1–Ir(s)": [1.97], "O2–Ir(s)": [1.97]}, "own_bonds_Å": {"O1–O2": 1.44}, "bader_charge_e": -0.8, "bader_charges_e": {"O1": -0.39, "O2": -0.41}, "work_function_eV": {"the_layer_alone": 3.4, "with_it": 3.5}, "wavenumbers_cm-1": "214 267 295 450 588 616", "to_the_nearest_spectators_Å": ["O2–H(l) 2.11", "O1–H(l) 2.29", "O1–H(l) 2.77"], "structure_Å": "O1 0.00 0.00 1.79; O2 -1.44 -0.02 1.80; Ir(s) 0.61 -0.04 -0.08; Ir(s) -2.06 0.03 -0.08; H(l) -1.00 1.62 3.05; H(l) 0.33 -1.91 3.03; H(l) 2.47 0.40 2.98"}, "notes": ["Some of the clean face's values are from a cell of another width."], "doubts": ["Some of these results are doubtful; see the notes after them."], "notes_on_the_results": {"doubts": ["In rev-vdW-DF2 1 of 6 starts of O2* didn't stay as they were. The lowest of those became 2 O*, 2.54 eV below the given state, which may be short-lived."]}, "run_times": ["a search for a fragment's layers with the learned potential PET-MAD (276 atoms): 7,503 s on 16 vCPUs (AMD EPYC).", "anneals by molecular dynamics, and relaxations with a learned potential, and not DFT (220 atoms): 168 s on one shared H100.", "relaxations with a learned potential, and not DFT, 2 runs (220 to 222 atoms): 4 to 5 s each on one shared H100.", "rev-vdW-DF2 relaxation of a slab in our DFT code, 11 runs (220 to 222 atoms): 377 to 3,338 s each on 16 vCPUs (AMD EPYC, Intel Xeon).", "a run of our DFT code that needed more memory (220 atoms): 724 s on 32 vCPUs (AMD EPYC).", "rev-vdW-DF2 single point on a slab in our DFT code, with a search for lower electronic states (220 atoms): 925 s on 60 vCPUs (Intel Xeon).", "a search for a fragment's poses with the learned potential PET-MAD (152 atoms): 382 s on 16 vCPUs (Intel Xeon).", "a search for a fragment's poses among spectators with the learned potential PET-MAD (222 atoms): 1,320 s on 16 vCPUs (AMD EPYC).", "rev-vdW-DF2 single point on a slab in our DFT code, with a search for lower electronic states, 3 runs (220 to 222 atoms): 967 to 3,268 s each on 32 vCPUs (AMD EPYC, Intel Xeon).", "r²SCAN+rVV10 single point on a slab in our DFT code, with a search for lower electronic states, 3 runs (220 to 222 atoms): 514 to 1,480 s each on 32 vCPUs (AMD EPYC, Intel Xeon).", "optB88-vdW single point on a slab in our DFT code, with a search for lower electronic states, 3 runs (220 to 222 atoms): 170 to 203 s each on 32 vCPUs (AMD EPYC, Intel Xeon).", "RPBE single point on a slab in our DFT code, with a search for lower electronic states, 3 runs (220 to 222 atoms): 107 to 305 s each on 32 vCPUs (AMD EPYC, Intel Xeon).", "rev-vdW-DF2 single point on a slab in our DFT code, with a search for lower electronic states, 2 runs (220 atoms): 176 to 195 s each on 16 vCPUs (AMD EPYC, Intel Xeon).", "rev-vdW-DF2 force constants of an adsorbate by finite differences in our DFT code (222 atoms): 1,601 s on 16 vCPUs (Intel Xeon)."]}